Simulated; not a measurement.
{"series": "Quadrupole couplings: single H atoms in oxygen vacancies in amorphous InGaZnO₄ of low density (5.24 g/cm³)", "what_changes": "the site", "about": "These values are gathered from the members' own records, and the series may have further members that aren't given here. A pair of members is compared in the methods that have both. The methods disagree on it if two put it in opposite orders, each by more than any stated margin, and it's otherwise too close to tell if one is within that margin. Signs are counted likewise. A percentage is null where the mean size is within the margin. Agreement between methods doesn't show that they're right.", "quantities": [{"quantity": "the size of ⁷¹Ga's C_Q at the nearest metal to an H on metal at charge +1, in MHz", "methods_and_checks": ["Plane-wave PAW DFT in VASP 6.6.1, with the potentials In_d, Ga_d_GW, Zn, O and H, at 450 eV, in a periodic amorphous cell of about 72 metal atoms, made self-consistent at the one k-point (¼, ¼, ¼). Each run begins with a rough one in PBEsol, which in a charged cell gives a BRMIX warning, as it starts from neutral atoms. Every run is a single point at a structure that r²SCAN relaxed in our DFT code, in a cell that a learned potential had quenched. A defect's structure is a minimum from a search about one site. It needn't be the lowest there, nor its charge the stable one. The cell has one defect for about 100 O, and a uniform background cancels any charge. Its O are matched to the perfect film's by the least movement, which also names any vacant site, and a distance from the defect is from the nearest of that site and its H. r²SCAN and LAK are meta-GGAs, and HSE06 is a screened hybrid. A quadrupole coupling, as NMR sees it, is C_Q = eQV_zz/h, where V_zz is the largest principal value in size of the electric field gradient at the nucleus, with the atoms at rest and no spin. η is that tensor's asymmetry, from 0 to 1, and near 1 the sign of C_Q means little. Q is 2.85783 for ²H, −25.58 for ¹⁷O, 772 for ¹¹⁵In, 107 for ⁷¹Ga and 122 for ⁶⁷Zn, in mb (Pyykkö, Mol. Phys. 116, 1328, 2018), the last good to 8%. The cores are frozen, so their polarisation is left out. The atoms described are any H, any hydroxyl's O, the nearest metal to any H on metal and, where electrons are trapped, the nearby metal or pair of metals whose spheres gain most s electrons in r²SCAN. Beside an H, those must also match the metals that hold the electrons in our DFT code. If that leaves no O or no metal, the most changed one is added, which is that within 4 Å whose 1s level the defect moves most, up or down. In, Ga and Zn count as bonded to O within 2.65, 2.35 and 2.5 Å, and to H within 2.45, 2.2 and 2.25, and H to O within 1.3. Against PySCF's r²SCAN with all electrons in 11 small molecules, the gradients at In, Ga and Zn were on average 10 to 12% too small with the usual potentials, and 2 to 4% with semicore ones, which free the next s and p shells. With either they were about 4% too small at O, and 3% too large at H. In four cells of amorphous InGaZnO₄, semicore potentials raised In's by 10%, Ga's by 9% and Zn's by 4%. No value here is corrected for that. In five defects' cells with the usual potentials, a cutoff of 600 eV or four k-points moved an element's in r²SCAN by under 1% on average. No larger cell was tried, and no second code has repeated a film. Against seven measured couplings of Zn, Ga and O in crystalline oxides and hydroxides, r²SCAN's median miss was 20%, which misses our bar of 15%, LAK's 20% and HSE06's 18%. r²SCAN's were 20 to 26% too small at three Ga, 43% at the one Zn, and up to 17% too large at three O. With semicore potentials, which we tried afterwards, its median miss was 18%. We found none at In or H, or in a film."], "members": [{"member": "cell 1, site 110, Ga 29 (3 O and 1 H)", "r²SCAN": 12.6, "LAK": 12.5, "HSE06": 13.1}, {"member": "cell 2, site 101, Ga 32 (3 O and 1 H)", "note": "Its form relaxes to another structure in HSE06.", "r²SCAN": 11.2, "LAK": 11.2, "HSE06": 11.6}, {"member": "cell 3, site 140, Ga 34 (3 O and 1 H)", "note": "Its form lies over another that a wider search found at its site.", "r²SCAN": 16.7, "LAK": 16.6, "HSE06": 17.2}, {"member": "cell 3, site 156, Ga 31 (3 O and 1 H)", "note": "Its form leaves a lasting rearrangement of the film. Its form relaxes to another structure in HSE06.", "HSE06": 10.0}, {"member": "cell 4, site 93, Ga 26 (3 O and 1 H)", "r²SCAN": 19.6, "LAK": 19.4, "HSE06": 20.3}, {"member": "cell 5, site 109, Ga 27 (3 O and 1 H)", "r²SCAN": 4.9, "LAK": 4.9, "HSE06": 5.2}, {"member": "cell 5, site 151, Ga 42 (3 O and 1 H)", "r²SCAN": 23.6, "LAK": 23.3, "HSE06": 24.1}, {"member": "cell 6, site 159, Ga 46 (3 O and 1 H)", "r²SCAN": 15.2, "LAK": 15.1, "HSE06": 15.6}, {"member": "cell 7, site 102, Ga 29 (3 O and 1 H)", "r²SCAN": 19.1, "LAK": 19.1, "HSE06": 19.8}, {"member": "cell 7, site 142, Ga 41 (3 O and 1 H)", "r²SCAN": 19.4, "LAK": 19.3, "HSE06": 20.4}, {"member": "cell 7, site 77, Ga 36 (3 O and 1 H)", "r²SCAN": 21.2, "LAK": 21.0, "HSE06": 21.8}, {"member": "cell 8, site 75, Ga 25 (3 O and 1 H)", "r²SCAN": 13.9, "LAK": 13.8, "HSE06": 14.6}, {"member": "cell 8, site 78, Ga 43 (3 O and 1 H)", "note": "Its form leaves a lasting rearrangement of the film.", "HSE06": 15.0}]}, {"quantity": "the size of ⁷¹Ga's C_Q at the nearest metal to an H on metal at charge −1 (with two electrons trapped on metals), in MHz", "methods_and_checks": ["Plane-wave PAW DFT in VASP 6.6.1, with the potentials In_d, Ga_d_GW, Zn, O and H, at 450 eV, in a periodic amorphous cell of about 72 metal atoms, made self-consistent at the one k-point (¼, ¼, ¼). Each run begins with a rough one in PBEsol, which in a charged cell gives a BRMIX warning, as it starts from neutral atoms. Every run is a single point at a structure that r²SCAN relaxed in our DFT code, in a cell that a learned potential had quenched. A defect's structure is a minimum from a search about one site. It needn't be the lowest there, nor its charge the stable one. The cell has one defect for about 100 O, and a uniform background cancels any charge. Its O are matched to the perfect film's by the least movement, which also names any vacant site, and a distance from the defect is from the nearest of that site and its H. r²SCAN and LAK are meta-GGAs, and HSE06 is a screened hybrid. A quadrupole coupling, as NMR sees it, is C_Q = eQV_zz/h, where V_zz is the largest principal value in size of the electric field gradient at the nucleus, with the atoms at rest and no spin. η is that tensor's asymmetry, from 0 to 1, and near 1 the sign of C_Q means little. Q is 2.85783 for ²H, −25.58 for ¹⁷O, 772 for ¹¹⁵In, 107 for ⁷¹Ga and 122 for ⁶⁷Zn, in mb (Pyykkö, Mol. Phys. 116, 1328, 2018), the last good to 8%. The cores are frozen, so their polarisation is left out. The atoms described are any H, any hydroxyl's O, the nearest metal to any H on metal and, where electrons are trapped, the nearby metal or pair of metals whose spheres gain most s electrons in r²SCAN. Beside an H, those must also match the metals that hold the electrons in our DFT code. If that leaves no O or no metal, the most changed one is added, which is that within 4 Å whose 1s level the defect moves most, up or down. In, Ga and Zn count as bonded to O within 2.65, 2.35 and 2.5 Å, and to H within 2.45, 2.2 and 2.25, and H to O within 1.3. Against PySCF's r²SCAN with all electrons in 11 small molecules, the gradients at In, Ga and Zn were on average 10 to 12% too small with the usual potentials, and 2 to 4% with semicore ones, which free the next s and p shells. With either they were about 4% too small at O, and 3% too large at H. In four cells of amorphous InGaZnO₄, semicore potentials raised In's by 10%, Ga's by 9% and Zn's by 4%. No value here is corrected for that. In five defects' cells with the usual potentials, a cutoff of 600 eV or four k-points moved an element's in r²SCAN by under 1% on average. No larger cell was tried, and no second code has repeated a film. Against seven measured couplings of Zn, Ga and O in crystalline oxides and hydroxides, r²SCAN's median miss was 20%, which misses our bar of 15%, LAK's 20% and HSE06's 18%. r²SCAN's were 20 to 26% too small at three Ga, 43% at the one Zn, and up to 17% too large at three O. With semicore potentials, which we tried afterwards, its median miss was 18%. We found none at In or H, or in a film."], "members": [{"member": "cell 1, site 110, Ga 29 (4 O and 1 H)", "note": "Its form is shallow in r²SCAN, and may ionise in a larger cell. Its form is of a sort that in HSE06 is almost never as stable as charge +1, except in Ga-rich films with no In.", "r²SCAN": 11.7, "LAK": 11.9, "HSE06": 12.3}, {"note": "Its form is of a sort that in HSE06 is almost never as stable as charge +1, except in Ga-rich films with no In.", "r²SCAN": 12.3, "LAK": 12.6, "HSE06": 12.5}, {"member": "cell 2, site 101, Ga 25 (3 O and 1 H)", "note": "Its form is shallow in r²SCAN, and may ionise in a larger cell. Its form is of a sort that in HSE06 is almost never as stable as charge +1, except in Ga-rich films with no In.", "r²SCAN": 21.6, "LAK": 21.5, "HSE06": 22.1}, {"member": "cell 3, site 140, Ga 34 (3 O and 1 H)", "note": "Its form is shallow in r²SCAN, and may ionise in a larger cell. Its form lies over another that a wider search found at its site. Its form is of a sort that in HSE06 is almost never as stable as charge +1, except in Ga-rich films with no In.", "r²SCAN": 18.6, "HSE06": 19.2}, {"member": "cell 4, site 93, Ga 26 (3 O and 1 H)", "note": "Its form is shallow in r²SCAN, and may ionise in a larger cell. Its form lies over another that a wider search found at its site. Its form is of a sort that in HSE06 is almost never as stable as charge +1, except in Ga-rich films with no In.", "r²SCAN": 25.6, "LAK": 25.6, "HSE06": 26.2}, {"member": "cell 4, site 95, Ga 29 (3 O and 1 H)", "note": "Its form leaves a lasting rearrangement of the film. Its form is of a sort that in HSE06 is almost never as stable as charge +1, except in Ga-rich films with no In.", "r²SCAN": 8.8, "LAK": 8.8, "HSE06": 9.3}, {"member": "cell 5, site 109, Ga 27 (3 O and 1 H)", "note": "Its form is of a sort that in HSE06 is almost never as stable as charge +1, except in Ga-rich films with no In.", "r²SCAN": 9.1, "LAK": 9.0}, {"member": "cell 5, site 151, Ga 25 (4 O and 1 H)", "note": "Its form is of a sort that in HSE06 is almost never as stable as charge +1, except in Ga-rich films with no In.", "r²SCAN": 17.3, "LAK": 17.3, "HSE06": 17.5}, {"member": "cell 5, site 98, Ga 32 (3 O and 1 H)", "note": "Its form is shallow in r²SCAN, and may ionise in a larger cell. Its form lies over another that a wider search found at its site. Its form is of a sort that in HSE06 is almost never as stable as charge +1, except in Ga-rich films with no In.", "r²SCAN": 22.7, "LAK": 22.5, "HSE06": 23.5}, {"member": "cell 6, site 159, Ga 46 (3 O and 1 H)", "note": "Its form leaves a lasting rearrangement of the film. Its form is of a sort that in HSE06 is almost never as stable as charge +1, except in Ga-rich films with no In.", "r²SCAN": 9.9, "LAK": 9.8, "HSE06": 10.1}, {"member": "cell 6, site 162, from a later search, Ga 31 (3 O and 1 H)", "note": "Its form lies over another that a wider search found at its site. Its form is of a sort that in HSE06 is almost never as stable as charge +1, except in Ga-rich films with no In.", "r²SCAN": 5.0, "LAK": 4.8, "HSE06": 5.0}, {"member": "cell 6, site 94, Ga 35 (3 O and 1 H)", "note": "Its form is of a sort that in HSE06 is almost never as stable as charge +1, except in Ga-rich films with no In.", "r²SCAN": 27.0, "LAK": 26.9, "HSE06": 27.5}, {"member": "cell 7, site 102, Ga 29 (3 O and 1 H)", "note": "Its form is shallow in r²SCAN, and may ionise in a larger cell. Its form lies over another that a wider search found at its site. Its form is of a sort that in HSE06 is almost never as stable as charge +1, except in Ga-rich films with no In.", "r²SCAN": 15.8, "LAK": 15.6, "HSE06": 16.4}, {"member": "cell 7, site 142, Ga 37 (3 O and 1 H)", "note": "Its form is shallow in r²SCAN, and may ionise in a larger cell. Its form leaves a lasting rearrangement of the film. Its form lies over another that a wider search found at its site. Its form is of a sort that in HSE06 is almost never as stable as charge +1, except in Ga-rich films with no In.", "r²SCAN": 18.8, "HSE06": 19.1}, {"member": "cell 7, site 77, Ga 36 (3 O and 1 H)", "note": "Its form lies over another that a wider search found at its site. Its form is of a sort that in HSE06 is almost never as stable as charge +1, except in Ga-rich films with no In.", "r²SCAN": 31.0, "LAK": 30.6, "HSE06": 32.6}, {"member": "cell 8, site 75, Ga 28 (3 O and 1 H)", "note": "Its form is of a sort that in HSE06 is almost never as stable as charge +1, except in Ga-rich films with no In.", "r²SCAN": 15.2, "LAK": 15.3, "HSE06": 16.1}]}, {"quantity": "the size of ²H's C_Q at an H on metal at charge −1 (with two electrons trapped on metals), in MHz", "methods_and_checks": ["Plane-wave PAW DFT in VASP 6.6.1, with the potentials In_d, Ga_d_GW, Zn, O and H, at 450 eV, in a periodic amorphous cell of about 72 metal atoms, made self-consistent at the one k-point (¼, ¼, ¼). Each run begins with a rough one in PBEsol, which in a charged cell gives a BRMIX warning, as it starts from neutral atoms. Every run is a single point at a structure that r²SCAN relaxed in our DFT code, in a cell that a learned potential had quenched. A defect's structure is a minimum from a search about one site. It needn't be the lowest there, nor its charge the stable one. The cell has one defect for about 100 O, and a uniform background cancels any charge. Its O are matched to the perfect film's by the least movement, which also names any vacant site, and a distance from the defect is from the nearest of that site and its H. r²SCAN and LAK are meta-GGAs, and HSE06 is a screened hybrid. A quadrupole coupling, as NMR sees it, is C_Q = eQV_zz/h, where V_zz is the largest principal value in size of the electric field gradient at the nucleus, with the atoms at rest and no spin. η is that tensor's asymmetry, from 0 to 1, and near 1 the sign of C_Q means little. Q is 2.85783 for ²H, −25.58 for ¹⁷O, 772 for ¹¹⁵In, 107 for ⁷¹Ga and 122 for ⁶⁷Zn, in mb (Pyykkö, Mol. Phys. 116, 1328, 2018), the last good to 8%. The cores are frozen, so their polarisation is left out. The atoms described are any H, any hydroxyl's O, the nearest metal to any H on metal and, where electrons are trapped, the nearby metal or pair of metals whose spheres gain most s electrons in r²SCAN. Beside an H, those must also match the metals that hold the electrons in our DFT code. If that leaves no O or no metal, the most changed one is added, which is that within 4 Å whose 1s level the defect moves most, up or down. In, Ga and Zn count as bonded to O within 2.65, 2.35 and 2.5 Å, and to H within 2.45, 2.2 and 2.25, and H to O within 1.3. Against PySCF's r²SCAN with all electrons in 11 small molecules, the gradients at In, Ga and Zn were on average 10 to 12% too small with the usual potentials, and 2 to 4% with semicore ones, which free the next s and p shells. With either they were about 4% too small at O, and 3% too large at H. In four cells of amorphous InGaZnO₄, semicore potentials raised In's by 10%, Ga's by 9% and Zn's by 4%. No value here is corrected for that. In five defects' cells with the usual potentials, a cutoff of 600 eV or four k-points moved an element's in r²SCAN by under 1% on average. No larger cell was tried, and no second code has repeated a film. Against seven measured couplings of Zn, Ga and O in crystalline oxides and hydroxides, r²SCAN's median miss was 20%, which misses our bar of 15%, LAK's 20% and HSE06's 18%. r²SCAN's were 20 to 26% too small at three Ga, 43% at the one Zn, and up to 17% too large at three O. With semicore potentials, which we tried afterwards, its median miss was 18%. We found none at In or H, or in a film."], "members": [{"note": "Its form is shallow in r²SCAN, and may ionise in a larger cell. Its form is of a sort that in HSE06 is almost never as stable as charge +1, except in Ga-rich films with no In.", "r²SCAN": 0.084, "LAK": 0.087, "HSE06": 0.087}, {"note": "Its form lies over another that a wider search found at its site. Its form is of a sort that in HSE06 is almost never as stable as charge +1, except in Ga-rich films with no In.", "r²SCAN": 0.061, "LAK": 0.063, "HSE06": 0.063}, {"note": "Its form is of a sort that in HSE06 is almost never as stable as charge +1, except in Ga-rich films with no In."}, {"note": "Its form is of a sort that in HSE06 is almost never as stable as charge +1, except in Ga-rich films with no In.", "LAK": 0.053, "HSE06": 0.053}, {"note": "Its form is shallow in r²SCAN, and may ionise in a larger cell. Its form is of a sort that in HSE06 is almost never as stable as charge +1, except in Ga-rich films with no In.", "r²SCAN": 0.085, "LAK": 0.089, "HSE06": 0.085}, {"note": "Its form is shallow in r²SCAN, and may ionise in a larger cell. Its form lies over another that a wider search found at its site. Its form is of a sort that in HSE06 is almost never as stable as charge +1, except in Ga-rich films with no In.", "r²SCAN": 0.072, "LAK": 0.075, "HSE06": 0.073}, {"note": "Its form is of a sort that in HSE06 is almost never as stable as charge +1, except in Ga-rich films with no In.", "r²SCAN": 0.047, "HSE06": 0.048}, {"note": "Its form lies over another that a wider search found at its site. Its form is of a sort that in HSE06 is almost never as stable as charge +1, except in Ga-rich films with no In.", "r²SCAN": 0.076, "HSE06": 0.077}, {"note": "Its form is shallow in r²SCAN, and may ionise in a larger cell. Its form is of a sort that in HSE06 is almost never as stable as charge +1, except in Ga-rich films with no In.", "LAK": 0.05, "HSE06": 0.05}, {"note": "Its form is shallow in r²SCAN, and may ionise in a larger cell. Its form lies over another that a wider search found at its site. Its form is of a sort that in HSE06 is almost never as stable as charge +1, except in Ga-rich films with no In.", "r²SCAN": 0.071, "LAK": 0.075, "HSE06": 0.073}, {"note": "Its form is of a sort that in HSE06 is almost never as stable as charge +1, except in Ga-rich films with no In.", "r²SCAN": 0.076, "LAK": 0.078}, {"note": "Its form lies over another that a wider search found at its site. Its form is of a sort that in HSE06 is almost never as stable as charge +1, except in Ga-rich films with no In.", "r²SCAN": 0.041, "LAK": 0.042, "HSE06": 0.042}, {"note": "Its form is shallow in r²SCAN, and may ionise in a larger cell. Its form is of a sort that in HSE06 is almost never as stable as charge +1, except in Ga-rich films with no In.", "r²SCAN": 0.054, "LAK": 0.056, "HSE06": 0.057}, {"note": "Its form is shallow in r²SCAN, and may ionise in a larger cell. Its form lies over another that a wider search found at its site. Its form is of a sort that in HSE06 is almost never as stable as charge +1, except in Ga-rich films with no In.", "r²SCAN": 0.08, "LAK": 0.084}, {"note": "Its form leaves a lasting rearrangement of the film. Its form is of a sort that in HSE06 is almost never as stable as charge +1, except in Ga-rich films with no In.", "r²SCAN": 0.094, "LAK": 0.098, "HSE06": 0.098}, {"note": "Its form is of a sort that in HSE06 is almost never as stable as charge +1, except in Ga-rich films with no In.", "r²SCAN": 0.061, "LAK": 0.064, "HSE06": 0.063}, {"note": "Its form is of a sort that in HSE06 is almost never as stable as charge +1, except in Ga-rich films with no In.", "r²SCAN": 0.07, "LAK": 0.073, "HSE06": 0.071}, {"note": "Its form is shallow in r²SCAN, and may ionise in a larger cell. Its form lies over another that a wider search found at its site. Its form is of a sort that in HSE06 is almost never as stable as charge +1, except in Ga-rich films with no In.", "r²SCAN": 0.08, "HSE06": 0.083}, {"note": "Its form is shallow in r²SCAN, and may ionise in a larger cell. Its form is of a sort that in HSE06 is almost never as stable as charge +1, except in Ga-rich films with no In.", "r²SCAN": 0.056, "LAK": 0.059, "HSE06": 0.057}, {"note": "Its form leaves a lasting rearrangement of the film. Its form is of a sort that in HSE06 is almost never as stable as charge +1, except in Ga-rich films with no In.", "r²SCAN": 0.065, "LAK": 0.068, "HSE06": 0.066}, {"note": "Its form lies over another that a wider search found at its site. Its form is of a sort that in HSE06 is almost never as stable as charge +1, except in Ga-rich films with no In.", "r²SCAN": 0.04, "LAK": 0.042, "HSE06": 0.041}, {"note": "Its form lies over another that a wider search found at its site. Its form is of a sort that in HSE06 is almost never as stable as charge +1, except in Ga-rich films with no In.", "r²SCAN": 0.066, "LAK": 0.069, "HSE06": 0.067}, {"note": "Its form is of a sort that in HSE06 is almost never as stable as charge +1, except in Ga-rich films with no In.", "r²SCAN": 0.086, "LAK": 0.09, "HSE06": 0.087}, {"note": "Its form is shallow in r²SCAN, and may ionise in a larger cell. Its form lies over another that a wider search found at its site. Its form is of a sort that in HSE06 is almost never as stable as charge +1, except in Ga-rich films with no In.", "LAK": 0.086, "HSE06": 0.084}, {"note": "Its form is shallow in r²SCAN, and may ionise in a larger cell. Its form leaves a lasting rearrangement of the film. Its form lies over another that a wider search found at its site. Its form is of a sort that in HSE06 is almost never as stable as charge +1, except in Ga-rich films with no In.", "r²SCAN": 0.073, "LAK": 0.077, "HSE06": 0.074}, {"note": "Its form is of a sort that in HSE06 is almost never as stable as charge +1, except in Ga-rich films with no In.", "r²SCAN": 0.06, "LAK": 0.062, "HSE06": 0.062}, {"note": "Its form lies over another that a wider search found at its site. Its form is of a sort that in HSE06 is almost never as stable as charge +1, except in Ga-rich films with no In.", "r²SCAN": 0.047, "HSE06": 0.048}, {"note": "Its form is of a sort that in HSE06 is almost never as stable as charge +1, except in Ga-rich films with no In.", "r²SCAN": 0.065, "LAK": 0.067, "HSE06": 0.066}, {"note": "Its form is of a sort that in HSE06 is almost never as stable as charge +1, except in Ga-rich films with no In.", "r²SCAN": 0.056, "LAK": 0.059, "HSE06": 0.059}, {"note": "Its form is shallow in r²SCAN, and may ionise in a larger cell. Its form lies over another that a wider search found at its site. Its form is of a sort that in HSE06 is almost never as stable as charge +1, except in Ga-rich films with no In.", "r²SCAN": 0.077, "HSE06": 0.08}]}, {"quantity": "the size of ²H's C_Q at an H on metal at charge +1, in MHz", "methods_and_checks": ["Plane-wave PAW DFT in VASP 6.6.1, with the potentials In_d, Ga_d_GW, Zn, O and H, at 450 eV, in a periodic amorphous cell of about 72 metal atoms, made self-consistent at the one k-point (¼, ¼, ¼). Each run begins with a rough one in PBEsol, which in a charged cell gives a BRMIX warning, as it starts from neutral atoms. Every run is a single point at a structure that r²SCAN relaxed in our DFT code, in a cell that a learned potential had quenched. A defect's structure is a minimum from a search about one site. It needn't be the lowest there, nor its charge the stable one. The cell has one defect for about 100 O, and a uniform background cancels any charge. Its O are matched to the perfect film's by the least movement, which also names any vacant site, and a distance from the defect is from the nearest of that site and its H. r²SCAN and LAK are meta-GGAs, and HSE06 is a screened hybrid. A quadrupole coupling, as NMR sees it, is C_Q = eQV_zz/h, where V_zz is the largest principal value in size of the electric field gradient at the nucleus, with the atoms at rest and no spin. η is that tensor's asymmetry, from 0 to 1, and near 1 the sign of C_Q means little. Q is 2.85783 for ²H, −25.58 for ¹⁷O, 772 for ¹¹⁵In, 107 for ⁷¹Ga and 122 for ⁶⁷Zn, in mb (Pyykkö, Mol. Phys. 116, 1328, 2018), the last good to 8%. The cores are frozen, so their polarisation is left out. The atoms described are any H, any hydroxyl's O, the nearest metal to any H on metal and, where electrons are trapped, the nearby metal or pair of metals whose spheres gain most s electrons in r²SCAN. Beside an H, those must also match the metals that hold the electrons in our DFT code. If that leaves no O or no metal, the most changed one is added, which is that within 4 Å whose 1s level the defect moves most, up or down. In, Ga and Zn count as bonded to O within 2.65, 2.35 and 2.5 Å, and to H within 2.45, 2.2 and 2.25, and H to O within 1.3. Against PySCF's r²SCAN with all electrons in 11 small molecules, the gradients at In, Ga and Zn were on average 10 to 12% too small with the usual potentials, and 2 to 4% with semicore ones, which free the next s and p shells. With either they were about 4% too small at O, and 3% too large at H. In four cells of amorphous InGaZnO₄, semicore potentials raised In's by 10%, Ga's by 9% and Zn's by 4%. No value here is corrected for that. In five defects' cells with the usual potentials, a cutoff of 600 eV or four k-points moved an element's in r²SCAN by under 1% on average. No larger cell was tried, and no second code has repeated a film. Against seven measured couplings of Zn, Ga and O in crystalline oxides and hydroxides, r²SCAN's median miss was 20%, which misses our bar of 15%, LAK's 20% and HSE06's 18%. r²SCAN's were 20 to 26% too small at three Ga, 43% at the one Zn, and up to 17% too large at three O. With semicore potentials, which we tried afterwards, its median miss was 18%. We found none at In or H, or in a film."], "members": [{"r²SCAN": 0.083, "LAK": 0.086, "HSE06": 0.086}, {"r²SCAN": 0.091, "LAK": 0.094, "HSE06": 0.094}, {"r²SCAN": 0.053, "LAK": 0.055, "HSE06": 0.056}, {"note": "Its form relaxes to another structure in HSE06.", "r²SCAN": 0.062, "LAK": 0.064, "HSE06": 0.065}, {"note": "Its form lies over another that a wider search found at its site.", "r²SCAN": 0.047, "HSE06": 0.048}, {"r²SCAN": 0.067, "LAK": 0.069, "HSE06": 0.069}, {"note": "Its form lies over another that a wider search found at its site.", "r²SCAN": 0.071, "LAK": 0.074, "HSE06": 0.072}, {"note": "Its form leaves a lasting rearrangement of the film.", "r²SCAN": 0.073, "LAK": 0.075, "HSE06": 0.075}, {"note": "Its form leaves a lasting rearrangement of the film. Its form relaxes to another structure in HSE06.", "r²SCAN": 0.094, "LAK": 0.097, "HSE06": 0.097}, {"note": "Its form leaves a lasting rearrangement of the film.", "r²SCAN": 0.044, "LAK": 0.046, "HSE06": 0.045}, {"r²SCAN": 0.074, "LAK": 0.078, "HSE06": 0.075}, {"note": "Its form leaves a lasting rearrangement of the film."}, {"r²SCAN": 0.064, "LAK": 0.066, "HSE06": 0.066}, {"LAK": 0.086, "HSE06": 0.084}, {"note": "Its form relaxes to another structure in HSE06.", "r²SCAN": 0.055, "LAK": 0.057, "HSE06": 0.058}, {"r²SCAN": 0.068, "LAK": 0.072, "HSE06": 0.069}, {"LAK": 0.053, "HSE06": 0.053}, {"r²SCAN": 0.059, "LAK": 0.062, "HSE06": 0.061}, {"LAK": 0.085, "HSE06": 0.084}, {"r²SCAN": 0.074, "LAK": 0.077, "HSE06": 0.077}, {"r²SCAN": 0.068, "LAK": 0.071, "HSE06": 0.069}, {"note": "Its form leaves a lasting rearrangement of the film.", "r²SCAN": 0.059, "LAK": 0.062, "HSE06": 0.062}, {"LAK": 0.086, "HSE06": 0.086}, {"note": "Its form leaves a lasting rearrangement of the film.", "r²SCAN": 0.085, "LAK": 0.088, "HSE06": 0.088}]}, {"quantity": "the size of ¹¹⁵In's C_Q at a metal with a share of the trapped electrons at charge −1 (with two electrons trapped on metals), in MHz", "methods_and_checks": ["Plane-wave PAW DFT in VASP 6.6.1, with the potentials In_d, Ga_d_GW, Zn, O and H, at 450 eV, in a periodic amorphous cell of about 72 metal atoms, made self-consistent at the one k-point (¼, ¼, ¼). Each run begins with a rough one in PBEsol, which in a charged cell gives a BRMIX warning, as it starts from neutral atoms. Every run is a single point at a structure that r²SCAN relaxed in our DFT code, in a cell that a learned potential had quenched. A defect's structure is a minimum from a search about one site. It needn't be the lowest there, nor its charge the stable one. The cell has one defect for about 100 O, and a uniform background cancels any charge. Its O are matched to the perfect film's by the least movement, which also names any vacant site, and a distance from the defect is from the nearest of that site and its H. r²SCAN and LAK are meta-GGAs, and HSE06 is a screened hybrid. A quadrupole coupling, as NMR sees it, is C_Q = eQV_zz/h, where V_zz is the largest principal value in size of the electric field gradient at the nucleus, with the atoms at rest and no spin. η is that tensor's asymmetry, from 0 to 1, and near 1 the sign of C_Q means little. Q is 2.85783 for ²H, −25.58 for ¹⁷O, 772 for ¹¹⁵In, 107 for ⁷¹Ga and 122 for ⁶⁷Zn, in mb (Pyykkö, Mol. Phys. 116, 1328, 2018), the last good to 8%. The cores are frozen, so their polarisation is left out. The atoms described are any H, any hydroxyl's O, the nearest metal to any H on metal and, where electrons are trapped, the nearby metal or pair of metals whose spheres gain most s electrons in r²SCAN. Beside an H, those must also match the metals that hold the electrons in our DFT code. If that leaves no O or no metal, the most changed one is added, which is that within 4 Å whose 1s level the defect moves most, up or down. In, Ga and Zn count as bonded to O within 2.65, 2.35 and 2.5 Å, and to H within 2.45, 2.2 and 2.25, and H to O within 1.3. Against PySCF's r²SCAN with all electrons in 11 small molecules, the gradients at In, Ga and Zn were on average 10 to 12% too small with the usual potentials, and 2 to 4% with semicore ones, which free the next s and p shells. With either they were about 4% too small at O, and 3% too large at H. In four cells of amorphous InGaZnO₄, semicore potentials raised In's by 10%, Ga's by 9% and Zn's by 4%. No value here is corrected for that. In five defects' cells with the usual potentials, a cutoff of 600 eV or four k-points moved an element's in r²SCAN by under 1% on average. No larger cell was tried, and no second code has repeated a film. Against seven measured couplings of Zn, Ga and O in crystalline oxides and hydroxides, r²SCAN's median miss was 20%, which misses our bar of 15%, LAK's 20% and HSE06's 18%. r²SCAN's were 20 to 26% too small at three Ga, 43% at the one Zn, and up to 17% too large at three O. With semicore potentials, which we tried afterwards, its median miss was 18%. We found none at In or H, or in a film."], "members": [{"member": "cell 1, site 110, In 14 (4 O)", "note": "Its form is shallow in r²SCAN, and may ionise in a larger cell. Its form is of a sort that in HSE06 is almost never as stable as charge +1, except in Ga-rich films with no In.", "r²SCAN": 132.0, "HSE06": 150.0}, {"note": "Its form is of a sort that in HSE06 is almost never as stable as charge +1, except in Ga-rich films with no In.", "r²SCAN": 396.0, "LAK": 403.0, "HSE06": 422.0}, {"member": "cell 2, site 101, In 13 (4 O)", "note": "Its form is shallow in r²SCAN, and may ionise in a larger cell. Its form is of a sort that in HSE06 is almost never as stable as charge +1, except in Ga-rich films with no In.", "r²SCAN": 298.0, "LAK": 304.0, "HSE06": 324.0}, {"member": "cell 2, site 117, In 7 (4 O)", "note": "Its form is shallow in r²SCAN, and may ionise in a larger cell. Its form lies over another that a wider search found at its site. Its form is of a sort that in HSE06 is almost never as stable as charge +1, except in Ga-rich films with no In.", "r²SCAN": 312.0, "LAK": 326.0, "HSE06": 334.0}, {"member": "cell 2, site 117, from a later search, In 4 (5 O)", "note": "Its form is of a sort that in HSE06 is almost never as stable as charge +1, except in Ga-rich films with no In.", "r²SCAN": 178.0, "LAK": 181.0, "HSE06": 191.0}, {"member": "cell 2, site 117, from a later search, In 7 (4 O)", "note": "Its form is of a sort that in HSE06 is almost never as stable as charge +1, except in Ga-rich films with no In.", "r²SCAN": 337.0, "LAK": 350.0, "HSE06": 360.0}, {"member": "cell 2, site 87, In 0 (3 O)", "note": "Its form lies over another that a wider search found at its site. Its form is of a sort that in HSE06 is almost never as stable as charge +1, except in Ga-rich films with no In.", "r²SCAN": 294.0, "LAK": 299.0, "HSE06": 315.0}, {"member": "cell 2, site 87, In 3 (3 O)", "note": "Its form lies over another that a wider search found at its site. Its form is of a sort that in HSE06 is almost never as stable as charge +1, except in Ga-rich films with no In.", "r²SCAN": 201.0, "LAK": 205.0, "HSE06": 214.0}, {"member": "cell 2, site 87, from a later search, In 0 (4 O and 1 H)", "note": "Its form is shallow in r²SCAN, and may ionise in a larger cell. Its form is of a sort that in HSE06 is almost never as stable as charge +1, except in Ga-rich films with no In.", "r²SCAN": 204.0, "LAK": 208.0, "HSE06": 215.0}, {"member": "cell 2, site 87, from a later search, In 1 (4 O)", "note": "Its form is shallow in r²SCAN, and may ionise in a larger cell. Its form is of a sort that in HSE06 is almost never as stable as charge +1, except in Ga-rich films with no In.", "r²SCAN": 377.0, "LAK": 391.0, "HSE06": 396.0}, {"member": "cell 3, site 140, In 14 (3 O)", "note": "Its form is shallow in r²SCAN, and may ionise in a larger cell. Its form lies over another that a wider search found at its site. Its form is of a sort that in HSE06 is almost never as stable as charge +1, except in Ga-rich films with no In.", "r²SCAN": 338.0, "LAK": 339.0, "HSE06": 364.0}, {"member": "cell 3, site 140, In 21 (4 O)", "note": "Its form is shallow in r²SCAN, and may ionise in a larger cell. Its form lies over another that a wider search found at its site. Its form is of a sort that in HSE06 is almost never as stable as charge +1, except in Ga-rich films with no In.", "r²SCAN": 187.0, "LAK": 188.0, "HSE06": 195.0}, {"member": "cell 3, site 144, In 19 (2 O and 1 H)", "note": "Its form is of a sort that in HSE06 is almost never as stable as charge +1, except in Ga-rich films with no In.", "r²SCAN": 305.0, "LAK": 309.0, "HSE06": 327.0}, {"member": "cell 3, site 144, In 20 (3 O)", "note": "Its form is of a sort that in HSE06 is almost never as stable as charge +1, except in Ga-rich films with no In.", "r²SCAN": 282.0, "LAK": 289.0, "HSE06": 303.0}, {"member": "cell 4, site 124, In 1 (3 O)", "note": "Its form is shallow in r²SCAN, and may ionise in a larger cell. Its form is of a sort that in HSE06 is almost never as stable as charge +1, except in Ga-rich films with no In.", "r²SCAN": 361.0, "LAK": 358.0, "HSE06": 376.0}, {"member": "cell 4, site 93, In 19 (4 O)", "note": "Its form is shallow in r²SCAN, and may ionise in a larger cell. Its form lies over another that a wider search found at its site. Its form is of a sort that in HSE06 is almost never as stable as charge +1, except in Ga-rich films with no In.", "r²SCAN": 251.0, "LAK": 254.0, "HSE06": 271.0}, {"member": "cell 4, site 95, In 8 (3 O)", "note": "Its form leaves a lasting rearrangement of the film. Its form is of a sort that in HSE06 is almost never as stable as charge +1, except in Ga-rich films with no In.", "r²SCAN": 336.0, "LAK": 337.0, "HSE06": 358.0}, {"member": "cell 5, site 109, In 1 (3 O)", "note": "Its form is of a sort that in HSE06 is almost never as stable as charge +1, except in Ga-rich films with no In.", "r²SCAN": 442.0, "LAK": 438.0, "HSE06": 464.0}, {"member": "cell 5, site 98, In 11 (4 O)", "note": "Its form is shallow in r²SCAN, and may ionise in a larger cell. Its form lies over another that a wider search found at its site. Its form is of a sort that in HSE06 is almost never as stable as charge +1, except in Ga-rich films with no In.", "r²SCAN": 190.0, "LAK": 207.0, "HSE06": 212.0}, {"member": "cell 5, site 98, In 20 (5 O)", "note": "Its form is shallow in r²SCAN, and may ionise in a larger cell. Its form lies over another that a wider search found at its site. Its form is of a sort that in HSE06 is almost never as stable as charge +1, except in Ga-rich films with no In.", "r²SCAN": 162.0, "LAK": 159.0, "HSE06": 172.0}, {"member": "cell 6, site 159, In 17 (3 O)", "note": "Its form leaves a lasting rearrangement of the film. Its form is of a sort that in HSE06 is almost never as stable as charge +1, except in Ga-rich films with no In.", "r²SCAN": 306.0, "LAK": 319.0, "HSE06": 328.0}, {"member": "cell 6, site 162, from a later search, In 1 (4 O)", "note": "Its form lies over another that a wider search found at its site. Its form is of a sort that in HSE06 is almost never as stable as charge +1, except in Ga-rich films with no In.", "r²SCAN": 542.0, "LAK": 537.0, "HSE06": 572.0}, {"member": "cell 6, site 94, In 12 (4 O)", "note": "Its form is of a sort that in HSE06 is almost never as stable as charge +1, except in Ga-rich films with no In.", "r²SCAN": 376.0, "LAK": 383.0, "HSE06": 401.0}, {"member": "cell 6, site 94, In 17 (4 O)", "note": "Its form is of a sort that in HSE06 is almost never as stable as charge +1, except in Ga-rich films with no In.", "r²SCAN": 348.0, "LAK": 357.0, "HSE06": 374.0}, {"member": "cell 7, site 102, In 1 (3 O)", "note": "Its form is shallow in r²SCAN, and may ionise in a larger cell. Its form lies over another that a wider search found at its site. Its form is of a sort that in HSE06 is almost never as stable as charge +1, except in Ga-rich films with no In.", "r²SCAN": 174.0, "LAK": 188.0, "HSE06": 193.0}, {"member": "cell 7, site 142, In 4 (3 O)", "note": "Its form is shallow in r²SCAN, and may ionise in a larger cell. Its form leaves a lasting rearrangement of the film. Its form lies over another that a wider search found at its site. Its form is of a sort that in HSE06 is almost never as stable as charge +1, except in Ga-rich films with no In.", "r²SCAN": 267.0, "LAK": 269.0, "HSE06": 288.0}, {"member": "cell 7, site 77, In 6 (3 O)", "note": "Its form lies over another that a wider search found at its site. Its form is of a sort that in HSE06 is almost never as stable as charge +1, except in Ga-rich films with no In.", "r²SCAN": 371.0, "LAK": 378.0, "HSE06": 395.0}, {"member": "cell 8, site 75, In 17 (3 O)", "note": "Its form is of a sort that in HSE06 is almost never as stable as charge +1, except in Ga-rich films with no In.", "r²SCAN": 259.0, "LAK": 264.0, "HSE06": 276.0}]}, {"quantity": "the size of ¹⁷O's C_Q at the most changed O within 4 Å at charge −1 (with two electrons trapped on metals), in MHz", "methods_and_checks": ["Plane-wave PAW DFT in VASP 6.6.1, with the potentials In_d, Ga_d_GW, Zn, O and H, at 450 eV, in a periodic amorphous cell of about 72 metal atoms, made self-consistent at the one k-point (¼, ¼, ¼). Each run begins with a rough one in PBEsol, which in a charged cell gives a BRMIX warning, as it starts from neutral atoms. Every run is a single point at a structure that r²SCAN relaxed in our DFT code, in a cell that a learned potential had quenched. A defect's structure is a minimum from a search about one site. It needn't be the lowest there, nor its charge the stable one. The cell has one defect for about 100 O, and a uniform background cancels any charge. Its O are matched to the perfect film's by the least movement, which also names any vacant site, and a distance from the defect is from the nearest of that site and its H. r²SCAN and LAK are meta-GGAs, and HSE06 is a screened hybrid. A quadrupole coupling, as NMR sees it, is C_Q = eQV_zz/h, where V_zz is the largest principal value in size of the electric field gradient at the nucleus, with the atoms at rest and no spin. η is that tensor's asymmetry, from 0 to 1, and near 1 the sign of C_Q means little. Q is 2.85783 for ²H, −25.58 for ¹⁷O, 772 for ¹¹⁵In, 107 for ⁷¹Ga and 122 for ⁶⁷Zn, in mb (Pyykkö, Mol. Phys. 116, 1328, 2018), the last good to 8%. The cores are frozen, so their polarisation is left out. The atoms described are any H, any hydroxyl's O, the nearest metal to any H on metal and, where electrons are trapped, the nearby metal or pair of metals whose spheres gain most s electrons in r²SCAN. Beside an H, those must also match the metals that hold the electrons in our DFT code. If that leaves no O or no metal, the most changed one is added, which is that within 4 Å whose 1s level the defect moves most, up or down. In, Ga and Zn count as bonded to O within 2.65, 2.35 and 2.5 Å, and to H within 2.45, 2.2 and 2.25, and H to O within 1.3. Against PySCF's r²SCAN with all electrons in 11 small molecules, the gradients at In, Ga and Zn were on average 10 to 12% too small with the usual potentials, and 2 to 4% with semicore ones, which free the next s and p shells. With either they were about 4% too small at O, and 3% too large at H. In four cells of amorphous InGaZnO₄, semicore potentials raised In's by 10%, Ga's by 9% and Zn's by 4%. No value here is corrected for that. In five defects' cells with the usual potentials, a cutoff of 600 eV or four k-points moved an element's in r²SCAN by under 1% on average. No larger cell was tried, and no second code has repeated a film. Against seven measured couplings of Zn, Ga and O in crystalline oxides and hydroxides, r²SCAN's median miss was 20%, which misses our bar of 15%, LAK's 20% and HSE06's 18%. r²SCAN's were 20 to 26% too small at three Ga, 43% at the one Zn, and up to 17% too large at three O. With semicore potentials, which we tried afterwards, its median miss was 18%. We found none at In or H, or in a film."], "members": [{"member": "cell 1, site 110, O 100 (In2Zn2)", "note": "Its form is shallow in r²SCAN, and may ionise in a larger cell. Its form is of a sort that in HSE06 is almost never as stable as charge +1, except in Ga-rich films with no In.", "r²SCAN": 2.65, "LAK": 2.5, "HSE06": 2.69}, {"note": "Its form lies over another that a wider search found at its site. Its form is of a sort that in HSE06 is almost never as stable as charge +1, except in Ga-rich films with no In.", "r²SCAN": 4.48, "LAK": 4.16, "HSE06": 4.68}, {"note": "Its form is of a sort that in HSE06 is almost never as stable as charge +1, except in Ga-rich films with no In."}, {"note": "Its form is of a sort that in HSE06 is almost never as stable as charge +1, except in Ga-rich films with no In.", "r²SCAN": 4.86, "LAK": 4.41, "HSE06": 5.12}, {"member": "cell 2, site 101, O 133 (InGaZn2)", "note": "Its form is shallow in r²SCAN, and may ionise in a larger cell. Its form is of a sort that in HSE06 is almost never as stable as charge +1, except in Ga-rich films with no In.", "r²SCAN": 2.98, "LAK": 2.84, "HSE06": 3.12}, {"member": "cell 2, site 117, O 116 (InGaZn)", "note": "Its form is shallow in r²SCAN, and may ionise in a larger cell. Its form lies over another that a wider search found at its site. Its form is of a sort that in HSE06 is almost never as stable as charge +1, except in Ga-rich films with no In.", "r²SCAN": 4.68, "LAK": 4.29, "HSE06": 4.84}, {"member": "cell 2, site 117, from a later search, O 72 (In2GaZn)", "note": "Its form is of a sort that in HSE06 is almost never as stable as charge +1, except in Ga-rich films with no In.", "r²SCAN": 3.2, "LAK": 3.08, "HSE06": 3.33}, {"member": "cell 2, site 87, O 132 (Ga2Zn)", "note": "Its form lies over another that a wider search found at its site. Its form is of a sort that in HSE06 is almost never as stable as charge +1, except in Ga-rich films with no In.", "r²SCAN": 5.18, "LAK": 4.91, "HSE06": 5.34}, {"member": "cell 2, site 87, from a later search, O 77 (In2Zn2)", "note": "Its form is shallow in r²SCAN, and may ionise in a larger cell. Its form is of a sort that in HSE06 is almost never as stable as charge +1, except in Ga-rich films with no In.", "r²SCAN": 1.85, "LAK": 1.8, "HSE06": 1.9}, {"member": "cell 3, site 140, O 159 (GaZn2)", "note": "Its form is shallow in r²SCAN, and may ionise in a larger cell. Its form lies over another that a wider search found at its site. Its form is of a sort that in HSE06 is almost never as stable as charge +1, except in Ga-rich films with no In.", "r²SCAN": 4.69, "LAK": 4.43, "HSE06": 4.84}, {"member": "cell 3, site 144, O 147 (InGa2)", "note": "Its form is of a sort that in HSE06 is almost never as stable as charge +1, except in Ga-rich films with no In.", "r²SCAN": 4.0, "LAK": 3.75, "HSE06": 4.24}, {"member": "cell 3, site 156, O 92 (InGaZn)", "note": "Its form lies over another that a wider search found at its site. Its form is of a sort that in HSE06 is almost never as stable as charge +1, except in Ga-rich films with no In.", "r²SCAN": 5.34, "LAK": 4.88, "HSE06": 5.59}, {"member": "cell 4, site 124, O 134 (In2GaZn)", "note": "Its form is shallow in r²SCAN, and may ionise in a larger cell. Its form is of a sort that in HSE06 is almost never as stable as charge +1, except in Ga-rich films with no In.", "r²SCAN": 1.51, "LAK": 1.43, "HSE06": 1.6}, {"member": "cell 4, site 93, O 99 (InGa2)", "note": "Its form is shallow in r²SCAN, and may ionise in a larger cell. Its form lies over another that a wider search found at its site. Its form is of a sort that in HSE06 is almost never as stable as charge +1, except in Ga-rich films with no In.", "r²SCAN": 4.52, "LAK": 4.12, "HSE06": 4.76}, {"member": "cell 4, site 95, O 161 (In2Zn2)", "note": "Its form leaves a lasting rearrangement of the film. Its form is of a sort that in HSE06 is almost never as stable as charge +1, except in Ga-rich films with no In.", "r²SCAN": 3.0, "LAK": 2.85, "HSE06": 3.13}, {"member": "cell 5, site 109, O 118 (InZn3)", "note": "Its form is of a sort that in HSE06 is almost never as stable as charge +1, except in Ga-rich films with no In.", "r²SCAN": 1.72, "LAK": 1.64, "HSE06": 1.8}, {"member": "cell 5, site 151, O 137 (In2Ga2)", "note": "Its form is of a sort that in HSE06 is almost never as stable as charge +1, except in Ga-rich films with no In.", "r²SCAN": 2.02, "LAK": 1.85, "HSE06": 2.11}, {"member": "cell 5, site 98, O 154 (In2Ga)", "note": "Its form is shallow in r²SCAN, and may ionise in a larger cell. Its form lies over another that a wider search found at its site. Its form is of a sort that in HSE06 is almost never as stable as charge +1, except in Ga-rich films with no In.", "r²SCAN": 5.47, "LAK": 5.12, "HSE06": 5.82}, {"member": "cell 5, site 98, from a later search, O 154 (In2Ga)", "note": "Its form is shallow in r²SCAN, and may ionise in a larger cell. Its form is of a sort that in HSE06 is almost never as stable as charge +1, except in Ga-rich films with no In.", "r²SCAN": 6.08, "LAK": 5.63, "HSE06": 6.31}, {"member": "cell 6, site 159, O 115 (In3Ga)", "note": "Its form leaves a lasting rearrangement of the film. Its form is of a sort that in HSE06 is almost never as stable as charge +1, except in Ga-rich films with no In.", "r²SCAN": 2.24, "LAK": 2.21, "HSE06": 2.34}, {"member": "cell 6, site 162, O 117 (InGa2)", "note": "Its form lies over another that a wider search found at its site. Its form is of a sort that in HSE06 is almost never as stable as charge +1, except in Ga-rich films with no In.", "r²SCAN": 4.39, "LAK": 4.11, "HSE06": 4.57}, {"member": "cell 6, site 162, from a later search, O 89 (GaZn2)", "note": "Its form lies over another that a wider search found at its site. Its form is of a sort that in HSE06 is almost never as stable as charge +1, except in Ga-rich films with no In.", "r²SCAN": 5.34, "LAK": 4.82, "HSE06": 5.53}, {"member": "cell 6, site 94, O 102 (Ga2Zn)", "note": "Its form is of a sort that in HSE06 is almost never as stable as charge +1, except in Ga-rich films with no In.", "r²SCAN": 4.7, "LAK": 4.42, "HSE06": 4.83}, {"member": "cell 7, site 102, O 109 (In3Zn)", "note": "Its form is shallow in r²SCAN, and may ionise in a larger cell. Its form lies over another that a wider search found at its site. Its form is of a sort that in HSE06 is almost never as stable as charge +1, except in Ga-rich films with no In.", "r²SCAN": 2.61, "LAK": 2.39, "HSE06": 2.69}, {"note": "Its form is shallow in r²SCAN, and may ionise in a larger cell. Its form leaves a lasting rearrangement of the film. Its form lies over another that a wider search found at its site. Its form is of a sort that in HSE06 is almost never as stable as charge +1, except in Ga-rich films with no In.", "r²SCAN": 4.15, "LAK": 3.81, "HSE06": 4.33}, {"member": "cell 7, site 142, from a later search, O 151 (In2Zn2)", "note": "Its form is of a sort that in HSE06 is almost never as stable as charge +1, except in Ga-rich films with no In.", "r²SCAN": 2.53, "LAK": 2.2, "HSE06": 2.75}, {"member": "cell 7, site 77, O 119 (GaZn3)", "note": "Its form lies over another that a wider search found at its site. Its form is of a sort that in HSE06 is almost never as stable as charge +1, except in Ga-rich films with no In.", "r²SCAN": 3.02, "LAK": 2.84, "HSE06": 3.14}, {"member": "cell 8, site 117, O 93 (In2Ga)", "note": "Its form is of a sort that in HSE06 is almost never as stable as charge +1, except in Ga-rich films with no In.", "r²SCAN": 4.35, "LAK": 3.95, "HSE06": 4.5}, {"member": "cell 8, site 75, O 108 (GaZn2)", "note": "Its form is of a sort that in HSE06 is almost never as stable as charge +1, except in Ga-rich films with no In.", "r²SCAN": 4.19, "LAK": 3.87, "HSE06": 4.39}, {"member": "cell 8, site 78, O 153 (Ga2Zn)", "note": "Its form is shallow in r²SCAN, and may ionise in a larger cell. Its form lies over another that a wider search found at its site. Its form is of a sort that in HSE06 is almost never as stable as charge +1, except in Ga-rich films with no In.", "r²SCAN": 3.72, "LAK": 3.57, "HSE06": 3.78}]}, {"quantity": "the size of ¹⁷O's C_Q at the most changed O within 4 Å at charge +1, in MHz", "methods_and_checks": ["Plane-wave PAW DFT in VASP 6.6.1, with the potentials In_d, Ga_d_GW, Zn, O and H, at 450 eV, in a periodic amorphous cell of about 72 metal atoms, made self-consistent at the one k-point (¼, ¼, ¼). Each run begins with a rough one in PBEsol, which in a charged cell gives a BRMIX warning, as it starts from neutral atoms. Every run is a single point at a structure that r²SCAN relaxed in our DFT code, in a cell that a learned potential had quenched. A defect's structure is a minimum from a search about one site. It needn't be the lowest there, nor its charge the stable one. The cell has one defect for about 100 O, and a uniform background cancels any charge. Its O are matched to the perfect film's by the least movement, which also names any vacant site, and a distance from the defect is from the nearest of that site and its H. r²SCAN and LAK are meta-GGAs, and HSE06 is a screened hybrid. A quadrupole coupling, as NMR sees it, is C_Q = eQV_zz/h, where V_zz is the largest principal value in size of the electric field gradient at the nucleus, with the atoms at rest and no spin. η is that tensor's asymmetry, from 0 to 1, and near 1 the sign of C_Q means little. Q is 2.85783 for ²H, −25.58 for ¹⁷O, 772 for ¹¹⁵In, 107 for ⁷¹Ga and 122 for ⁶⁷Zn, in mb (Pyykkö, Mol. Phys. 116, 1328, 2018), the last good to 8%. The cores are frozen, so their polarisation is left out. The atoms described are any H, any hydroxyl's O, the nearest metal to any H on metal and, where electrons are trapped, the nearby metal or pair of metals whose spheres gain most s electrons in r²SCAN. Beside an H, those must also match the metals that hold the electrons in our DFT code. If that leaves no O or no metal, the most changed one is added, which is that within 4 Å whose 1s level the defect moves most, up or down. In, Ga and Zn count as bonded to O within 2.65, 2.35 and 2.5 Å, and to H within 2.45, 2.2 and 2.25, and H to O within 1.3. Against PySCF's r²SCAN with all electrons in 11 small molecules, the gradients at In, Ga and Zn were on average 10 to 12% too small with the usual potentials, and 2 to 4% with semicore ones, which free the next s and p shells. With either they were about 4% too small at O, and 3% too large at H. In four cells of amorphous InGaZnO₄, semicore potentials raised In's by 10%, Ga's by 9% and Zn's by 4%. No value here is corrected for that. In five defects' cells with the usual potentials, a cutoff of 600 eV or four k-points moved an element's in r²SCAN by under 1% on average. No larger cell was tried, and no second code has repeated a film. Against seven measured couplings of Zn, Ga and O in crystalline oxides and hydroxides, r²SCAN's median miss was 20%, which misses our bar of 15%, LAK's 20% and HSE06's 18%. r²SCAN's were 20 to 26% too small at three Ga, 43% at the one Zn, and up to 17% too large at three O. With semicore potentials, which we tried afterwards, its median miss was 18%. We found none at In or H, or in a film."], "members": [{"member": "cell 1, site 110, O 126 (In2Ga)", "r²SCAN": 3.73, "LAK": 3.49, "HSE06": 3.88}, {"r²SCAN": 5.57, "LAK": 5.18, "HSE06": 5.71}, {"r²SCAN": 3.55, "LAK": 3.25, "HSE06": 3.76}, {"member": "cell 2, site 101, O 133 (InGaZn)", "note": "Its form relaxes to another structure in HSE06.", "r²SCAN": 5.2, "LAK": 4.91, "HSE06": 5.4}, {"member": "cell 2, site 117, O 74 (Ga2Zn2)", "note": "Its form lies over another that a wider search found at its site.", "r²SCAN": 3.71, "LAK": 3.52, "HSE06": 3.82}, {"member": "cell 2, site 87, O 102 (In2Zn2)", "r²SCAN": 1.95, "LAK": 1.87, "HSE06": 2.05}, {"member": "cell 3, site 140, O 159 (GaZn2)", "note": "Its form lies over another that a wider search found at its site.", "r²SCAN": 4.59, "LAK": 4.33, "HSE06": 4.73}, {"member": "cell 3, site 144, O 147 (InGa2)", "note": "Its form leaves a lasting rearrangement of the film.", "r²SCAN": 4.8, "LAK": 4.36, "HSE06": 5.05}, {"member": "cell 3, site 156, O 103 (InGaZn)", "note": "Its form leaves a lasting rearrangement of the film. Its form relaxes to another structure in HSE06.", "r²SCAN": 6.66, "LAK": 6.16, "HSE06": 6.9}, {"member": "cell 4, site 124, O 97 (InZn2)", "note": "Its form leaves a lasting rearrangement of the film.", "r²SCAN": 5.55, "LAK": 5.16, "HSE06": 5.77}, {"r²SCAN": 2.1, "LAK": 1.98, "HSE06": 2.23}, {"note": "Its form leaves a lasting rearrangement of the film."}, {"member": "cell 5, site 109, O 87 (InGaZn)", "r²SCAN": 4.35, "LAK": 4.12, "HSE06": 4.49}, {"member": "cell 5, site 151, O 94 (GaZn2)", "r²SCAN": 3.66, "LAK": 3.41, "HSE06": 3.78}, {"member": "cell 5, site 98, O 145 (In3Ga)", "note": "Its form relaxes to another structure in HSE06.", "r²SCAN": 3.3, "LAK": 3.19, "HSE06": 3.39}, {"member": "cell 6, site 159, O 79 (In3Ga)", "r²SCAN": 3.48, "LAK": 3.27, "HSE06": 3.67}, {"member": "cell 6, site 162, O 89 (GaZn2)", "r²SCAN": 5.52, "LAK": 5.0, "HSE06": 5.72}, {"member": "cell 6, site 94, O 121 (InGaZn)", "r²SCAN": 5.73, "LAK": 5.34, "HSE06": 5.94}, {"member": "cell 7, site 102, O 107 (InGaZn)", "r²SCAN": 2.73, "LAK": 2.54, "HSE06": 2.81}, {"member": "cell 7, site 142, O 166 (InGaZn)", "r²SCAN": 5.69, "LAK": 5.33, "HSE06": 5.87}, {"member": "cell 7, site 77, O 97 (Ga2Zn2)", "r²SCAN": 3.97, "LAK": 3.72, "HSE06": 4.13}, {"member": "cell 8, site 117, O 134 (Zn3)", "note": "Its form leaves a lasting rearrangement of the film.", "r²SCAN": 5.24, "LAK": 5.0, "HSE06": 5.31}, {"member": "cell 8, site 75, O 108 (GaZn2)", "r²SCAN": 4.97, "LAK": 4.66, "HSE06": 5.13}, {"member": "cell 8, site 78, O 146 (GaZn3)", "note": "Its form leaves a lasting rearrangement of the film.", "r²SCAN": 2.72, "LAK": 2.6, "HSE06": 2.84}]}, {"quantity": "the size of ⁷¹Ga's C_Q at a metal with a share of the trapped electrons at charge −1 (with two electrons trapped on metals), in MHz", "methods_and_checks": ["Plane-wave PAW DFT in VASP 6.6.1, with the potentials In_d, Ga_d_GW, Zn, O and H, at 450 eV, in a periodic amorphous cell of about 72 metal atoms, made self-consistent at the one k-point (¼, ¼, ¼). Each run begins with a rough one in PBEsol, which in a charged cell gives a BRMIX warning, as it starts from neutral atoms. Every run is a single point at a structure that r²SCAN relaxed in our DFT code, in a cell that a learned potential had quenched. A defect's structure is a minimum from a search about one site. It needn't be the lowest there, nor its charge the stable one. The cell has one defect for about 100 O, and a uniform background cancels any charge. Its O are matched to the perfect film's by the least movement, which also names any vacant site, and a distance from the defect is from the nearest of that site and its H. r²SCAN and LAK are meta-GGAs, and HSE06 is a screened hybrid. A quadrupole coupling, as NMR sees it, is C_Q = eQV_zz/h, where V_zz is the largest principal value in size of the electric field gradient at the nucleus, with the atoms at rest and no spin. η is that tensor's asymmetry, from 0 to 1, and near 1 the sign of C_Q means little. Q is 2.85783 for ²H, −25.58 for ¹⁷O, 772 for ¹¹⁵In, 107 for ⁷¹Ga and 122 for ⁶⁷Zn, in mb (Pyykkö, Mol. Phys. 116, 1328, 2018), the last good to 8%. The cores are frozen, so their polarisation is left out. The atoms described are any H, any hydroxyl's O, the nearest metal to any H on metal and, where electrons are trapped, the nearby metal or pair of metals whose spheres gain most s electrons in r²SCAN. Beside an H, those must also match the metals that hold the electrons in our DFT code. If that leaves no O or no metal, the most changed one is added, which is that within 4 Å whose 1s level the defect moves most, up or down. In, Ga and Zn count as bonded to O within 2.65, 2.35 and 2.5 Å, and to H within 2.45, 2.2 and 2.25, and H to O within 1.3. Against PySCF's r²SCAN with all electrons in 11 small molecules, the gradients at In, Ga and Zn were on average 10 to 12% too small with the usual potentials, and 2 to 4% with semicore ones, which free the next s and p shells. With either they were about 4% too small at O, and 3% too large at H. In four cells of amorphous InGaZnO₄, semicore potentials raised In's by 10%, Ga's by 9% and Zn's by 4%. No value here is corrected for that. In five defects' cells with the usual potentials, a cutoff of 600 eV or four k-points moved an element's in r²SCAN by under 1% on average. No larger cell was tried, and no second code has repeated a film. Against seven measured couplings of Zn, Ga and O in crystalline oxides and hydroxides, r²SCAN's median miss was 20%, which misses our bar of 15%, LAK's 20% and HSE06's 18%. r²SCAN's were 20 to 26% too small at three Ga, 43% at the one Zn, and up to 17% too large at three O. With semicore potentials, which we tried afterwards, its median miss was 18%. We found none at In or H, or in a film."], "members": [{"note": "Its form lies over another that a wider search found at its site. Its form is of a sort that in HSE06 is almost never as stable as charge +1, except in Ga-rich films with no In.", "r²SCAN": 8.0}, {"note": "Its form is of a sort that in HSE06 is almost never as stable as charge +1, except in Ga-rich films with no In."}, {"member": "cell 3, site 156, Ga 27 (3 O)", "note": "Its form lies over another that a wider search found at its site. Its form is of a sort that in HSE06 is almost never as stable as charge +1, except in Ga-rich films with no In.", "r²SCAN": 16.3, "LAK": 17.3, "HSE06": 17.6}, {"member": "cell 4, site 93, Ga 38 (3 O)", "note": "Its form is shallow in r²SCAN, and may ionise in a larger cell. Its form lies over another that a wider search found at its site. Its form is of a sort that in HSE06 is almost never as stable as charge +1, except in Ga-rich films with no In.", "r²SCAN": 22.4, "LAK": 22.5, "HSE06": 22.9}, {"member": "cell 5, site 151, Ga 42 (3 O)", "note": "Its form is of a sort that in HSE06 is almost never as stable as charge +1, except in Ga-rich films with no In.", "r²SCAN": 33.6, "LAK": 35.1, "HSE06": 34.9}, {"member": "cell 5, site 98, from a later search, Ga 32 (3 O)", "note": "Its form is shallow in r²SCAN, and may ionise in a larger cell. Its form is of a sort that in HSE06 is almost never as stable as charge +1, except in Ga-rich films with no In.", "r²SCAN": 26.3, "LAK": 26.9, "HSE06": 27.2}, {"member": "cell 6, site 162, Ga 31 (3 O)", "note": "Its form lies over another that a wider search found at its site. Its form is of a sort that in HSE06 is almost never as stable as charge +1, except in Ga-rich films with no In.", "r²SCAN": 22.2, "LAK": 23.2, "HSE06": 23.4}, {"member": "cell 7, site 142, from a later search, Ga 37 (3 O)", "note": "Its form is of a sort that in HSE06 is almost never as stable as charge +1, except in Ga-rich films with no In.", "r²SCAN": 17.2, "LAK": 17.7, "HSE06": 17.9}, {"member": "cell 7, site 142, from a later search, Ga 41 (3 O)", "note": "Its form is of a sort that in HSE06 is almost never as stable as charge +1, except in Ga-rich films with no In.", "r²SCAN": 21.5, "LAK": 22.1, "HSE06": 22.2}, {"member": "cell 8, site 75, Ga 25 (2 O and 1 H)", "note": "Its form is of a sort that in HSE06 is almost never as stable as charge +1, except in Ga-rich films with no In.", "r²SCAN": 32.9, "LAK": 34.2, "HSE06": 34.5}, {"member": "cell 8, site 78, Ga 43 (3 O)", "note": "Its form is shallow in r²SCAN, and may ionise in a larger cell. Its form lies over another that a wider search found at its site. Its form is of a sort that in HSE06 is almost never as stable as charge +1, except in Ga-rich films with no In.", "r²SCAN": 18.3, "LAK": 19.8, "HSE06": 19.4}]}, {"quantity": "the size of ⁶⁷Zn's C_Q at the nearest metal to an H on metal at charge −1 (with two electrons trapped on metals), in MHz", "methods_and_checks": ["Plane-wave PAW DFT in VASP 6.6.1, with the potentials In_d, Ga_d_GW, Zn, O and H, at 450 eV, in a periodic amorphous cell of about 72 metal atoms, made self-consistent at the one k-point (¼, ¼, ¼). Each run begins with a rough one in PBEsol, which in a charged cell gives a BRMIX warning, as it starts from neutral atoms. Every run is a single point at a structure that r²SCAN relaxed in our DFT code, in a cell that a learned potential had quenched. A defect's structure is a minimum from a search about one site. It needn't be the lowest there, nor its charge the stable one. The cell has one defect for about 100 O, and a uniform background cancels any charge. Its O are matched to the perfect film's by the least movement, which also names any vacant site, and a distance from the defect is from the nearest of that site and its H. r²SCAN and LAK are meta-GGAs, and HSE06 is a screened hybrid. A quadrupole coupling, as NMR sees it, is C_Q = eQV_zz/h, where V_zz is the largest principal value in size of the electric field gradient at the nucleus, with the atoms at rest and no spin. η is that tensor's asymmetry, from 0 to 1, and near 1 the sign of C_Q means little. Q is 2.85783 for ²H, −25.58 for ¹⁷O, 772 for ¹¹⁵In, 107 for ⁷¹Ga and 122 for ⁶⁷Zn, in mb (Pyykkö, Mol. Phys. 116, 1328, 2018), the last good to 8%. The cores are frozen, so their polarisation is left out. The atoms described are any H, any hydroxyl's O, the nearest metal to any H on metal and, where electrons are trapped, the nearby metal or pair of metals whose spheres gain most s electrons in r²SCAN. Beside an H, those must also match the metals that hold the electrons in our DFT code. If that leaves no O or no metal, the most changed one is added, which is that within 4 Å whose 1s level the defect moves most, up or down. In, Ga and Zn count as bonded to O within 2.65, 2.35 and 2.5 Å, and to H within 2.45, 2.2 and 2.25, and H to O within 1.3. Against PySCF's r²SCAN with all electrons in 11 small molecules, the gradients at In, Ga and Zn were on average 10 to 12% too small with the usual potentials, and 2 to 4% with semicore ones, which free the next s and p shells. With either they were about 4% too small at O, and 3% too large at H. In four cells of amorphous InGaZnO₄, semicore potentials raised In's by 10%, Ga's by 9% and Zn's by 4%. No value here is corrected for that. In five defects' cells with the usual potentials, a cutoff of 600 eV or four k-points moved an element's in r²SCAN by under 1% on average. No larger cell was tried, and no second code has repeated a film. Against seven measured couplings of Zn, Ga and O in crystalline oxides and hydroxides, r²SCAN's median miss was 20%, which misses our bar of 15%, LAK's 20% and HSE06's 18%. r²SCAN's were 20 to 26% too small at three Ga, 43% at the one Zn, and up to 17% too large at three O. With semicore potentials, which we tried afterwards, its median miss was 18%. We found none at In or H, or in a film."], "members": [{"note": "Its form lies over another that a wider search found at its site. Its form is of a sort that in HSE06 is almost never as stable as charge +1, except in Ga-rich films with no In.", "r²SCAN": 23.4, "LAK": 23.7, "HSE06": 23.8}, {"note": "Its form is of a sort that in HSE06 is almost never as stable as charge +1, except in Ga-rich films with no In."}, {"member": "cell 2, site 117, Zn 54 (3 O and 1 H)", "note": "Its form is shallow in r²SCAN, and may ionise in a larger cell. Its form lies over another that a wider search found at its site. Its form is of a sort that in HSE06 is almost never as stable as charge +1, except in Ga-rich films with no In.", "r²SCAN": 41.2, "LAK": 41.8, "HSE06": 42.2}, {"member": "cell 2, site 117, from a later search, Zn 54 (3 O and 1 H)", "note": "Its form is of a sort that in HSE06 is almost never as stable as charge +1, except in Ga-rich films with no In.", "r²SCAN": 23.8, "LAK": 24.0, "HSE06": 24.5}, {"member": "cell 2, site 87, Zn 63 (3 O and 1 H)", "note": "Its form lies over another that a wider search found at its site. Its form is of a sort that in HSE06 is almost never as stable as charge +1, except in Ga-rich films with no In.", "r²SCAN": 33.2, "LAK": 33.4, "HSE06": 34.5}, {"member": "cell 2, site 87, from a later search, Zn 63 (3 O and 1 H)", "note": "Its form is shallow in r²SCAN, and may ionise in a larger cell. Its form is of a sort that in HSE06 is almost never as stable as charge +1, except in Ga-rich films with no In.", "r²SCAN": 13.3, "LAK": 13.7, "HSE06": 13.8}, {"member": "cell 3, site 144, Zn 54 (3 O and 1 H)", "note": "Its form is of a sort that in HSE06 is almost never as stable as charge +1, except in Ga-rich films with no In.", "r²SCAN": 24.2, "LAK": 24.7, "HSE06": 24.7}, {"member": "cell 3, site 156, Zn 61 (3 O and 1 H)", "note": "Its form lies over another that a wider search found at its site. Its form is of a sort that in HSE06 is almost never as stable as charge +1, except in Ga-rich films with no In.", "r²SCAN": 15.7, "LAK": 16.1, "HSE06": 16.6}, {"member": "cell 4, site 124, Zn 52 (3 O and 1 H)", "note": "Its form is shallow in r²SCAN, and may ionise in a larger cell. Its form is of a sort that in HSE06 is almost never as stable as charge +1, except in Ga-rich films with no In.", "r²SCAN": 16.3, "LAK": 16.6, "HSE06": 16.7}, {"member": "cell 7, site 142, from a later search, Zn 58 (3 O and 1 H)", "note": "Its form is of a sort that in HSE06 is almost never as stable as charge +1, except in Ga-rich films with no In.", "r²SCAN": 27.0, "LAK": 27.4, "HSE06": 27.8}, {"member": "cell 8, site 117, Zn 62 (2 O and 1 H)", "note": "Its form is of a sort that in HSE06 is almost never as stable as charge +1, except in Ga-rich films with no In.", "r²SCAN": 51.8, "LAK": 52.3, "HSE06": 52.8}, {"member": "cell 8, site 78, Zn 66 (3 O and 1 H)", "note": "Its form is shallow in r²SCAN, and may ionise in a larger cell. Its form lies over another that a wider search found at its site. Its form is of a sort that in HSE06 is almost never as stable as charge +1, except in Ga-rich films with no In.", "r²SCAN": 21.2, "LAK": 21.7, "HSE06": 21.8}]}, {"quantity": "the size of ⁶⁷Zn's C_Q at the nearest metal to an H on metal at charge +1, in MHz", "methods_and_checks": ["Plane-wave PAW DFT in VASP 6.6.1, with the potentials In_d, Ga_d_GW, Zn, O and H, at 450 eV, in a periodic amorphous cell of about 72 metal atoms, made self-consistent at the one k-point (¼, ¼, ¼). Each run begins with a rough one in PBEsol, which in a charged cell gives a BRMIX warning, as it starts from neutral atoms. Every run is a single point at a structure that r²SCAN relaxed in our DFT code, in a cell that a learned potential had quenched. A defect's structure is a minimum from a search about one site. It needn't be the lowest there, nor its charge the stable one. The cell has one defect for about 100 O, and a uniform background cancels any charge. Its O are matched to the perfect film's by the least movement, which also names any vacant site, and a distance from the defect is from the nearest of that site and its H. r²SCAN and LAK are meta-GGAs, and HSE06 is a screened hybrid. A quadrupole coupling, as NMR sees it, is C_Q = eQV_zz/h, where V_zz is the largest principal value in size of the electric field gradient at the nucleus, with the atoms at rest and no spin. η is that tensor's asymmetry, from 0 to 1, and near 1 the sign of C_Q means little. Q is 2.85783 for ²H, −25.58 for ¹⁷O, 772 for ¹¹⁵In, 107 for ⁷¹Ga and 122 for ⁶⁷Zn, in mb (Pyykkö, Mol. Phys. 116, 1328, 2018), the last good to 8%. The cores are frozen, so their polarisation is left out. The atoms described are any H, any hydroxyl's O, the nearest metal to any H on metal and, where electrons are trapped, the nearby metal or pair of metals whose spheres gain most s electrons in r²SCAN. Beside an H, those must also match the metals that hold the electrons in our DFT code. If that leaves no O or no metal, the most changed one is added, which is that within 4 Å whose 1s level the defect moves most, up or down. In, Ga and Zn count as bonded to O within 2.65, 2.35 and 2.5 Å, and to H within 2.45, 2.2 and 2.25, and H to O within 1.3. Against PySCF's r²SCAN with all electrons in 11 small molecules, the gradients at In, Ga and Zn were on average 10 to 12% too small with the usual potentials, and 2 to 4% with semicore ones, which free the next s and p shells. With either they were about 4% too small at O, and 3% too large at H. In four cells of amorphous InGaZnO₄, semicore potentials raised In's by 10%, Ga's by 9% and Zn's by 4%. No value here is corrected for that. In five defects' cells with the usual potentials, a cutoff of 600 eV or four k-points moved an element's in r²SCAN by under 1% on average. No larger cell was tried, and no second code has repeated a film. Against seven measured couplings of Zn, Ga and O in crystalline oxides and hydroxides, r²SCAN's median miss was 20%, which misses our bar of 15%, LAK's 20% and HSE06's 18%. r²SCAN's were 20 to 26% too small at three Ga, 43% at the one Zn, and up to 17% too large at three O. With semicore potentials, which we tried afterwards, its median miss was 18%. We found none at In or H, or in a film."], "members": [{"r²SCAN": 12.6, "LAK": 12.9, "HSE06": 13.2}, {"r²SCAN": 21.9, "LAK": 22.1, "HSE06": 22.8}, {"member": "cell 3, site 144, Zn 54 (3 O and 1 H)", "note": "Its form leaves a lasting rearrangement of the film.", "r²SCAN": 18.6, "LAK": 18.9, "HSE06": 19.1}, {"member": "cell 4, site 95, Zn 66 (3 O and 1 H)", "note": "Its form leaves a lasting rearrangement of the film."}, {"member": "cell 5, site 98, Zn 48 (3 O and 1 H)", "note": "Its form relaxes to another structure in HSE06.", "LAK": 17.2, "HSE06": 17.6}, {"member": "cell 6, site 162, Zn 53 (4 O and 1 H)", "r²SCAN": 20.1, "LAK": 20.5, "HSE06": 20.5}, {"member": "cell 8, site 117, Zn 59 (3 O and 1 H)", "note": "Its form leaves a lasting rearrangement of the film.", "r²SCAN": 30.8, "LAK": 31.0, "HSE06": 31.4}]}, {"quantity": "the size of ⁶⁷Zn's C_Q at a metal with a share of the trapped electrons at charge −1 (with two electrons trapped on metals), in MHz", "methods_and_checks": ["Plane-wave PAW DFT in VASP 6.6.1, with the potentials In_d, Ga_d_GW, Zn, O and H, at 450 eV, in a periodic amorphous cell of about 72 metal atoms, made self-consistent at the one k-point (¼, ¼, ¼). Each run begins with a rough one in PBEsol, which in a charged cell gives a BRMIX warning, as it starts from neutral atoms. Every run is a single point at a structure that r²SCAN relaxed in our DFT code, in a cell that a learned potential had quenched. A defect's structure is a minimum from a search about one site. It needn't be the lowest there, nor its charge the stable one. The cell has one defect for about 100 O, and a uniform background cancels any charge. Its O are matched to the perfect film's by the least movement, which also names any vacant site, and a distance from the defect is from the nearest of that site and its H. r²SCAN and LAK are meta-GGAs, and HSE06 is a screened hybrid. A quadrupole coupling, as NMR sees it, is C_Q = eQV_zz/h, where V_zz is the largest principal value in size of the electric field gradient at the nucleus, with the atoms at rest and no spin. η is that tensor's asymmetry, from 0 to 1, and near 1 the sign of C_Q means little. Q is 2.85783 for ²H, −25.58 for ¹⁷O, 772 for ¹¹⁵In, 107 for ⁷¹Ga and 122 for ⁶⁷Zn, in mb (Pyykkö, Mol. Phys. 116, 1328, 2018), the last good to 8%. The cores are frozen, so their polarisation is left out. The atoms described are any H, any hydroxyl's O, the nearest metal to any H on metal and, where electrons are trapped, the nearby metal or pair of metals whose spheres gain most s electrons in r²SCAN. Beside an H, those must also match the metals that hold the electrons in our DFT code. If that leaves no O or no metal, the most changed one is added, which is that within 4 Å whose 1s level the defect moves most, up or down. In, Ga and Zn count as bonded to O within 2.65, 2.35 and 2.5 Å, and to H within 2.45, 2.2 and 2.25, and H to O within 1.3. Against PySCF's r²SCAN with all electrons in 11 small molecules, the gradients at In, Ga and Zn were on average 10 to 12% too small with the usual potentials, and 2 to 4% with semicore ones, which free the next s and p shells. With either they were about 4% too small at O, and 3% too large at H. In four cells of amorphous InGaZnO₄, semicore potentials raised In's by 10%, Ga's by 9% and Zn's by 4%. No value here is corrected for that. In five defects' cells with the usual potentials, a cutoff of 600 eV or four k-points moved an element's in r²SCAN by under 1% on average. No larger cell was tried, and no second code has repeated a film. Against seven measured couplings of Zn, Ga and O in crystalline oxides and hydroxides, r²SCAN's median miss was 20%, which misses our bar of 15%, LAK's 20% and HSE06's 18%. r²SCAN's were 20 to 26% too small at three Ga, 43% at the one Zn, and up to 17% too large at three O. With semicore potentials, which we tried afterwards, its median miss was 18%. We found none at In or H, or in a film."], "members": [{"note": "Its form lies over another that a wider search found at its site. Its form is of a sort that in HSE06 is almost never as stable as charge +1, except in Ga-rich films with no In.", "r²SCAN": 14.5, "LAK": 15.6, "HSE06": 15.9}, {"note": "Its form is of a sort that in HSE06 is almost never as stable as charge +1, except in Ga-rich films with no In."}, {"note": "Its form is of a sort that in HSE06 is almost never as stable as charge +1, except in Ga-rich films with no In.", "r²SCAN": 28.5, "LAK": 29.2, "HSE06": 29.9}, {"member": "cell 5, site 151, Zn 70 (3 O)", "note": "Its form is of a sort that in HSE06 is almost never as stable as charge +1, except in Ga-rich films with no In.", "r²SCAN": 9.0, "LAK": 9.1, "HSE06": 9.3}, {"member": "cell 5, site 98, from a later search, Zn 48 (3 O)", "note": "Its form is shallow in r²SCAN, and may ionise in a larger cell. Its form is of a sort that in HSE06 is almost never as stable as charge +1, except in Ga-rich films with no In.", "r²SCAN": 18.3, "LAK": 19.1, "HSE06": 19.9}, {"member": "cell 6, site 162, Zn 53 (2 O and 1 H)", "note": "Its form lies over another that a wider search found at its site. Its form is of a sort that in HSE06 is almost never as stable as charge +1, except in Ga-rich films with no In.", "r²SCAN": 33.5, "LAK": 34.1, "HSE06": 34.5}, {"member": "cell 6, site 162, from a later search, Zn 53 (2 O and 1 H)", "note": "Its form lies over another that a wider search found at its site. Its form is of a sort that in HSE06 is almost never as stable as charge +1, except in Ga-rich films with no In.", "r²SCAN": 17.3, "LAK": 17.7, "HSE06": 17.9}, {"member": "cell 7, site 77, Zn 57 (3 O)", "note": "Its form lies over another that a wider search found at its site. Its form is of a sort that in HSE06 is almost never as stable as charge +1, except in Ga-rich films with no In.", "r²SCAN": 15.7, "LAK": 15.5, "HSE06": 15.6}, {"member": "cell 8, site 117, Zn 54 (3 O)", "note": "Its form is of a sort that in HSE06 is almost never as stable as charge +1, except in Ga-rich films with no In.", "r²SCAN": 10.7, "LAK": 10.5, "HSE06": 10.8}, {"member": "cell 8, site 117, Zn 67 (2 O)", "note": "Its form is of a sort that in HSE06 is almost never as stable as charge +1, except in Ga-rich films with no In.", "LAK": 47.0, "HSE06": 47.5}, {"member": "cell 8, site 78, Zn 64 (3 O)", "note": "Its form is shallow in r²SCAN, and may ionise in a larger cell. Its form lies over another that a wider search found at its site. Its form is of a sort that in HSE06 is almost never as stable as charge +1, except in Ga-rich films with no In.", "r²SCAN": 21.1, "LAK": 22.1, "HSE06": 22.5}]}, {"quantity": "the size of ¹¹⁵In's C_Q at the nearest metal to an H on metal at charge +1, in MHz", "methods_and_checks": ["Plane-wave PAW DFT in VASP 6.6.1, with the potentials In_d, Ga_d_GW, Zn, O and H, at 450 eV, in a periodic amorphous cell of about 72 metal atoms, made self-consistent at the one k-point (¼, ¼, ¼). Each run begins with a rough one in PBEsol, which in a charged cell gives a BRMIX warning, as it starts from neutral atoms. Every run is a single point at a structure that r²SCAN relaxed in our DFT code, in a cell that a learned potential had quenched. A defect's structure is a minimum from a search about one site. It needn't be the lowest there, nor its charge the stable one. The cell has one defect for about 100 O, and a uniform background cancels any charge. Its O are matched to the perfect film's by the least movement, which also names any vacant site, and a distance from the defect is from the nearest of that site and its H. r²SCAN and LAK are meta-GGAs, and HSE06 is a screened hybrid. A quadrupole coupling, as NMR sees it, is C_Q = eQV_zz/h, where V_zz is the largest principal value in size of the electric field gradient at the nucleus, with the atoms at rest and no spin. η is that tensor's asymmetry, from 0 to 1, and near 1 the sign of C_Q means little. Q is 2.85783 for ²H, −25.58 for ¹⁷O, 772 for ¹¹⁵In, 107 for ⁷¹Ga and 122 for ⁶⁷Zn, in mb (Pyykkö, Mol. Phys. 116, 1328, 2018), the last good to 8%. The cores are frozen, so their polarisation is left out. The atoms described are any H, any hydroxyl's O, the nearest metal to any H on metal and, where electrons are trapped, the nearby metal or pair of metals whose spheres gain most s electrons in r²SCAN. Beside an H, those must also match the metals that hold the electrons in our DFT code. If that leaves no O or no metal, the most changed one is added, which is that within 4 Å whose 1s level the defect moves most, up or down. In, Ga and Zn count as bonded to O within 2.65, 2.35 and 2.5 Å, and to H within 2.45, 2.2 and 2.25, and H to O within 1.3. Against PySCF's r²SCAN with all electrons in 11 small molecules, the gradients at In, Ga and Zn were on average 10 to 12% too small with the usual potentials, and 2 to 4% with semicore ones, which free the next s and p shells. With either they were about 4% too small at O, and 3% too large at H. In four cells of amorphous InGaZnO₄, semicore potentials raised In's by 10%, Ga's by 9% and Zn's by 4%. No value here is corrected for that. In five defects' cells with the usual potentials, a cutoff of 600 eV or four k-points moved an element's in r²SCAN by under 1% on average. No larger cell was tried, and no second code has repeated a film. Against seven measured couplings of Zn, Ga and O in crystalline oxides and hydroxides, r²SCAN's median miss was 20%, which misses our bar of 15%, LAK's 20% and HSE06's 18%. r²SCAN's were 20 to 26% too small at three Ga, 43% at the one Zn, and up to 17% too large at three O. With semicore potentials, which we tried afterwards, its median miss was 18%. We found none at In or H, or in a film."], "members": [{"member": "cell 2, site 117, In 7 (4 O and 1 H)", "note": "Its form lies over another that a wider search found at its site.", "r²SCAN": 206.0, "LAK": 203.0, "HSE06": 216.0}, {"member": "cell 2, site 87, In 1 (4 O and 1 H)", "r²SCAN": 222.0, "LAK": 221.0, "HSE06": 230.0}, {"member": "cell 4, site 124, In 0 (4 O and 1 H)", "note": "Its form leaves a lasting rearrangement of the film.", "r²SCAN": 317.0, "LAK": 312.0, "HSE06": 333.0}, {"member": "cell 6, site 94, In 6 (4 O and 1 H)", "r²SCAN": 262.0, "LAK": 258.0, "HSE06": 280.0}], "agreement": {"margin": 2.0, "all methods": {"on_each_member's_sign": {"agree": 4, "disagree": 0}, "on_each_pair's_order": {"agree": 6, "disagree": 0}}, "LAK against r²SCAN": {"on_each_member's_sign": {"agree": 4, "disagree": 0}, "on_each_pair's_order": {"agree": 6, "disagree": 0}, "mean_difference": -3.25, "mean_absolute_difference_as_percent_of_the_mean_size": 1.3, "mean_absolute_difference_in_changes_between_members_as_percent_of_their_mean_size": 3.5}, "HSE06 against r²SCAN": {"on_each_member's_sign": {"agree": 4, "disagree": 0}, "on_each_pair's_order": {"agree": 6, "disagree": 0}, "mean_difference": 13.0, "mean_absolute_difference_as_percent_of_the_mean_size": 5.2}}}]}